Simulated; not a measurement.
{"formula": "AuScS2", "space_group": "R-3m", "property": "elastic stiffness", "method": {"name": "r²SCAN, from the stresses under strains of about 1% with the atoms relaxed, at 0 K", "program": "dft", "known_error": "In our tests of r²SCAN on semiconductors and insulators without moments, the bulk modulus was typically 6% from the measured one (167 crystals), and the shear modulus 4%, mostly too high (57)."}, "notes": ["The constants are the independent ones, in Voigt's notation, with x along a and y in the plane of a and b.", "The first three moduli are a polycrystal's, as Hill's means of Reuss's and Voigt's bounds, and they give the sound speeds and the Debye temperature. The hydrostatic bulk modulus is a single crystal's, in the limit of zero pressure. The minimum conductivity is Cahill's estimate of what vibrations alone would carry in the same solid fully disordered, at high temperature, and isn't the crystal's.", "An elastically stable crystal can still have unstable vibrations.", "The values leave out spin–orbit coupling.", "The remaining notes are on the crystal's structure and ground state.", "The gap in r²SCAN is typically 20 to 30% too narrow, by our tests.", "With spin–orbit coupling a gap in r²SCAN is usually too narrow, so it needn't be nearer the real one than the gap without."], "caution": "Some of these results are doubtful; see the notes after them.", "structure": {"cell": {"a": 3.793, "c": 21.913}, "sites": [["Au", "3a", 0, 0, 0], ["Sc", "3b", 0, 0, 0.5], ["S", "6c", 0, 0, 0.1044]], "relaxed_in": "r²SCAN", "starting_structure": "a calculated one, made by putting other elements into a structure from the Materials Project or the Crystallography Open Database and relaxing it with the learned potential PET-OMat"}, "values": {"bulk_modulus_GPa": 70.9, "shear_modulus_GPa": 18.5, "young_modulus_GPa": 51.2, "poisson_ratio": 0.38, "elastically_stable": true, "elastic_constants_GPa": {"C11": 84.9, "C12": 34.1, "C13": 60.3, "C33": 261, "C44": 6.1, "C14": 2.9}, "density_g_per_cm3": 5.59, "hydrostatic_bulk_modulus_GPa": 59.5, "bulk_modulus_bounds_GPa": [59.5, 82.3], "shear_modulus_bounds_GPa": [11.2, 25.9], "universal_anisotropy_index": 7.0, "bulk_over_shear_modulus": 3.82, "young_moduli_along_x_y_z_GPa": [62.9, 62.9, 200], "linear_compressibilities_along_x_y_z_per_TPa": [8.44, 8.44, -0.07], "longitudinal_sound_speed_km_per_s": 4.14, "transverse_sound_speed_km_per_s": 1.82, "mean_sound_speed_km_per_s": 2.06, "debye_temperature_K": 216, "minimum_lattice_thermal_conductivity_W_per_m_K": 0.54}, "ground_state": {"method": "r²SCAN", "program": "dft", "energy_above_hull_meV_per_atom": 24, "magnetic_order": "none"}, "notes_on_the_results": {"notes": ["The crystal is so anisotropic that its polycrystal's moduli are only a rough guide."]}, "run_times": {"this_property": ["r²SCAN relaxation in a fixed cell for the elastic constants, 5 runs (4 atoms, 242 k-points): from 7 s to 24 s (both of those: 3 steps) on 4 vCPUs, summing to 53 s."]}}